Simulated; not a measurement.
{"formula": "BaSr2MgSi2O8", "space_group": "P-3m1", "property": "point defect", "of": {"defect": "K on Ba's site"}, "method": {"name": "HSE06 supercell at one k-point, with the atoms held where r²SCAN left them after a search in PBEsol, and corrected for its size", "program": "VASP 6.6.1, with our DFT code for the band gap and the permittivities, and pydefect 0.10.1 for the correction", "known_error": "Only two deep acceptors' levels were checked, which were 0.06 and 0.13 eV deeper than measured; it binds localised holes less deeply than our study in r²SCAN, by up to 2 eV in the widest gaps."}, "notes": ["Charges from +1 to −1 were calculated, in a supercell of 84 atoms whose images lie 9.5 Å apart. There, at one mean-value k-point, away from Γ, VASP relaxed nine defect structures with PBEsol, and then, with r²SCAN, the best at each charge that the defect held. A relaxation stops, often at its first step in the second functional, once it is predicted to gain under 4 meV more in the first or 8 meV in the second, and that gain is counted. One that runs out of steps may have up to 50 meV left. The size correction (after Kumagai and Oba) uses a static permittivity of 9.8 to 18.4 by axis.", "Only the nearest neighbours are listed, so longer bonds may be left out.", "The remaining notes are on the crystal's structure and ground state.", "The gap in r²SCAN is typically 20 to 30% too narrow, by our tests."], "caution": "Some of these results are doubtful; see the notes after them.", "structure": {"cell": {"a": 5.495, "c": 7.02}, "sites": [["Ba", "1a", 0, 0, 0], ["Sr", "2d", "1/3", "2/3", 0.3381], ["Mg", "1b", 0, 0, 0.5], ["Si", "2d", "1/3", "2/3", 0.7706], ["O", "2d", "1/3", "2/3", 0.9988], ["O", "6i", 0.1751, 0.8249, 0.6771]], "relaxed_in": "r²SCAN", "starting_structure": "a calculated one from the Materials Project"}, "values": {"host_band_gap_eV": 6.66, "stable_charges": [0, -1], "further_charges_may_be_stable": true, "transition_levels": [{"charges": "0/-1", "above_valence_band_eV": 0.67, "below_conduction_band_eV": 5.99}]}, "ground_state": {"method": "r²SCAN", "program": "our DFT code", "energy_above_hull_meV_per_atom": 0, "magnetic_order": "none"}, "notes_on_the_results": {"notes": ["VASP then ran HSE06 on three of the defect's structures and on the perfect cell, with the atoms held. Those are the states that were stable in r²SCAN or might become so, and the hybrid hasn't tested any other charge. The valence-band top is the perfect cell's highest level, moved by r²SCAN's step from its k-point to the true top, and the gap of 6.7 eV is HSE06's by our DFT code.", "As the Fermi level rises through the gap, the defect's charge goes from 0 to −1. (0/−1) lies 0.67 eV above the valence-band top and 5.99 eV below the conduction-band bottom. No positive state was found to be stable in the gap (but no starting structure put a second hole into the first one's distortion).", "Counting from the valence-band top, the study from r²SCAN's energies, in the same gap, has (0/−1) at 1.32 eV. That study's energy at a charge of 0 isn't plain r²SCAN's, whose self-interaction tends to spread a carrier. The trapped hole's energy is taken from its orbital, as calculated in the same structure without that carrier.", "At a charge of −1, it has 12 O at 2.86 to 3.24 Å and 2 Mg at 3.47 Å, where Ba had 12 O at 2.81 to 3.17 Å and 2 Mg at 3.51 Å. At a charge of 0, with one unpaired electron and 88% of the atoms' spin on two O, it has 10 O at 2.74 to 3.20 Å, where Ba had 12 O at 2.81 to 3.17 Å (of which 2 O are now 3.53 Å away).", "With self-interaction taken out, the study in r²SCAN traps a hole 1.32 eV from the valence-band top, at a charge of 0. Methods can differ by half an eV or more on such a carrier, even on one structure.", "HSE06 often makes so wide a gap too narrow, by a few tenths of an eV or, in the widest, by over 2 eV, so levels may lie further from one edge or both than is given, and one just inside the true gap may be missed."]}, "run_times": {"this_property": ["Our DFT code, r²SCAN single point (14 atoms, 72 k-points): 6 s on 4 vCPUs (AMD EPYC).", "Our DFT code, HSE06 single point (14 atoms, 36 k-points): 16 s on 16 vCPUs (AMD EPYC).", "Our DFT code, r²SCAN single point with band energies (14 atoms, 108 k-points, bands at 4 k-points): 10 s on 4 vCPUs (AMD EPYC).", "Our DFT code, r²SCAN DFPT Γ-point phonons, permittivity and Born charges with their ground state (14 atoms, 72 k-points, further k-points of its own for the field's response): 21 s on 16 vCPUs (AMD EPYC).", "pydefect, finite-size charge corrections, 16 runs: 2 to 4 s each on 4 vCPUs, summing to 40 s.", "Its runs, timed or not, include those on the perfect crystal, and the semilocal search for the defect's structures."]}}